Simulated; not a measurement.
{"formula": "Mg2(BO3)F", "space_group": "Pnma", "property": "point defect", "of": {"defect": "F vacancy"}, "method": {"name": "HSE06 supercell at one k-point, with the atoms held where r²SCAN left them after a search in PBEsol, and corrected for its size", "program": "VASP 6.6.1, with our DFT code for the band gap and the permittivities, and pydefect 0.10.1 for the correction", "known_error": "Seven anion vacancies' levels were 0.5 eV from measured ones on average."}, "notes": ["Charges from +1 to −1 were calculated, in a supercell of 112 atoms whose images lie 11.2 Å apart. There, at one mean-value k-point, away from Γ, VASP relaxed six defect structures with PBEsol, and then, with r²SCAN, the best at each charge that the defect held. A relaxation stops, often at its first step in the second functional, once it is predicted to gain under 4 meV more in the first or 8 meV in the second, and that gain is counted. One that runs out of steps may have up to 50 meV left. The size correction (after Kumagai and Oba) uses a static permittivity of 5.9 to 9.1 by axis.", "The remaining notes are on the crystal's structure and ground state.", "The gap in r²SCAN is typically 20 to 30% too narrow, by our tests."], "caution": "Some of these results are doubtful; see the notes after them.", "structure": {"cell": {"a": 9.328, "b": 3.091, "c": 9.41}, "sites": [["Mg", "4c", 0.1017, 0.25, 0.1813], ["Mg", "4c", 0.1345, 0.25, 0.57], ["B", "4c", 0.173, 0.25, 0.87], ["O", "4c", 0.0285, 0.25, 0.8571], ["O", "4c", 0.2387, 0.25, 0.0025], ["O", "4c", 0.2569, 0.25, 0.7483], ["F", "4c", 0.0081, 0.25, 0.39]], "relaxed_in": "r²SCAN", "starting_structure": "a measured one from the Crystallography Open Database"}, "values": {"host_band_gap_eV": 6.54, "stable_charges": [1, 0, -1], "further_charges_may_be_stable": true, "transition_levels": [{"charges": "+1/0", "above_valence_band_eV": 4.26, "below_conduction_band_eV": 2.28}, {"charges": "0/-1", "above_valence_band_eV": 5.1, "below_conduction_band_eV": 1.44}]}, "ground_state": {"method": "r²SCAN", "program": "our DFT code", "energy_above_hull_meV_per_atom": 4, "magnetic_order": "none"}, "notes_on_the_results": {"notes": ["VASP then ran HSE06 on three of the defect's structures and on the perfect cell, with the atoms held. Those are the states that were stable in r²SCAN or might become so, and the hybrid hasn't tested any other charge. The valence-band top is the perfect cell's highest level, moved by r²SCAN's step from its k-point to the true top, and the gap of 6.5 eV is HSE06's by our DFT code.", "As the Fermi level rises through the gap, the defect's charge goes from +1 to 0, then −1. (+1/0) lies 4.26 eV above the valence-band top and 2.28 eV below the conduction-band bottom. (0/−1) lies 5.10 eV above the valence-band top and 1.44 eV below the conduction-band bottom.", "Counting from the valence-band top, the study from r²SCAN's energies, in the same gap, has (+1/0) at 4.22 eV; (0/−1) at 5.20 eV.", "At a charge of +1, its 4 nearest Mg (at first 2.06 to 2.15 Å away) move about 0.2 Å outwards. At a charge of 0, with one unpaired electron, its 4 nearest Mg (at first 2.06 to 2.15 Å away) move by under 0.05 Å on average. At a charge of −1, its 4 nearest Mg (at first 2.06 to 2.15 Å away) move about 0.15 Å inwards.", "The study in r²SCAN has these doubts, which the hybrid hasn't tested. With the Fermi level at the conduction-band bottom, O on F's site and a distant vacancy of O together cost 1.0 eV less, so there this vacancy may turn into such a pair.", "HSE06 often makes so wide a gap too narrow, by a few tenths of an eV or, in the widest, by over 2 eV, so levels may lie further from one edge or both than is given, and one just inside the true gap may be missed."]}, "run_times": {"this_property": ["Our DFT code, r²SCAN single point (28 atoms, 32 k-points): 9 s on 4 vCPUs (AMD EPYC).", "Our DFT code, HSE06 single point with band energies (28 atoms, 24 k-points, bands at 2 k-points): 66 s on 16 vCPUs (AMD EPYC).", "Our DFT code, r²SCAN single point with band energies (28 atoms, 108 k-points, bands at 4 k-points): 21 s on 4 vCPUs (AMD EPYC).", "Our DFT code, r²SCAN DFPT Γ-point phonons, permittivity and Born charges with their ground state (28 atoms, 32 k-points, further k-points of its own for the field's response): 67 s on 16 vCPUs (AMD EPYC).", "pydefect, finite-size charge corrections, 7 runs: 2 to 3 s each on 4 vCPUs (AMD EPYC), summing to 16 s.", "Its runs, timed or not, include those on the perfect crystal, and the semilocal search for the defect's structures."]}}